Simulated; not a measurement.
{"formula": "C6H3B3F9K3", "space_group": "P-1", "property": "band gap under pressure", "method": {"name": "r²SCAN+rVV10, from cells of slightly less and more volume with the shape and atoms relaxed, at 0 K", "program": "dft", "known_error": "In our tests of r²SCAN on nine mostly stiff crystals without moments, the gap's dE/d ln V was on average 1.0 eV from the measured one and its dE/dP 7 meV per GPa, though a soft crystal's error per GPa can be many times that."}, "notes": ["The remaining notes are on the crystal's structure and ground state.", "The gap in r²SCAN+rVV10 is typically 20 to 30% too narrow, by our tests."], "caution": "Some of these results are doubtful; see the notes after them.", "values": {"gap_slope_with_pressure_meV_per_GPa": null, "gap_slope_with_log_volume_eV": null, "least_direct_gap_slope_with_log_volume_eV": null, "hydrostatic_bulk_modulus_GPa": 19.7}, "structure": {"cell": {"a": 7.207, "b": 8.777, "c": 11.027, "alpha": 68.32, "beta": 75.05, "gamma": 70.95}, "sites": [["K", "2i", 0.0401, 0.2696, 0.227], ["K", "2i", 0.2623, 0.11, 0.5965], ["K", "2i", 0.285, 0.7943, 0.0437], ["B", "2i", 0.1747, 0.2174, 0.923], ["B", "2i", 0.2022, 0.7995, 0.4394], ["B", "2i", 0.4939, 0.2915, 0.2358], ["C", "2i", 0.344, 0.3028, 0.8257], ["C", "2i", 0.3561, 0.4581, 0.8266], ["C", "2i", 0.3609, 0.6985, 0.3463], ["C", "2i", 0.3594, 0.5411, 0.3429], ["C", "2i", 0.4911, 0.2258, 0.7406], ["C", "2i", 0.5023, 0.5389, 0.7445], ["H", "2i", 0.252, 0.5144, 0.8988], ["H", "2i", 0.2442, 0.4812, 0.4091], ["H", "2i", 0.4967, 0.0982, 0.745], ["F", "2i", 0.0005, 0.3412, 0.9554], ["F", "2i", 0.0643, 0.7073, 0.5281], ["F", "2i", 0.0846, 0.9535, 0.3606], ["F", "2i", 0.1144, 0.1203, 0.8676], ["F", "2i", 0.2352, 0.1042, 0.0458], ["F", "2i", 0.2939, 0.8472, 0.5141], ["F", "2i", 0.309, 0.8113, 0.7906], ["F", "2i", 0.3891, 0.186, 0.3438], ["F", "2i", 0.4027, 0.329, 0.1235]], "relaxed_in": "r²SCAN+rVV10", "starting_structure": "a measured one from the Crystallography Open Database"}, "ground_state": {"method": "r²SCAN+rVV10", "program": "dft", "energy_above_hull_meV_per_atom": 89, "band_gap_eV": 4.96, "magnetic_order": "none"}, "notes_on_the_results": {"notes": ["With 2% less and more volume (steps of 0.02 in ln V), and the shape and atoms relaxed, the pressure changes by +0.43 and −0.36 GPa, which is a bulk modulus of 19.7 GPa. Each 1% of volume changes a by 0.09%, b by 0.44% and c by 0.32%, and the angles too.", "The r²SCAN+rVV10 gap changes by −26 meV when squeezed and by +12 meV when stretched. Those make no single slope. The squeezed side alone gives a dE/d ln V of 1.31 eV and the stretched side 0.61, and neither counts as a result.", "The least direct gap changes by −21 meV when squeezed and by +9 meV when stretched. Those make no single slope. The squeezed side alone gives a dE/d ln V of 1.05 eV and the stretched side 0.46, and neither counts as a result.", "The remaining notes are on the crystal's structure and ground state.", "Its volume ends 6% smaller than in the measured structure from which it began."]}, "run_times": {"this_property": ["r²SCAN+rVV10 relaxation in a fixed cell, 11 runs (48 atoms, 75 k-points): from 38 s (3 steps) to 1.8 min (6 steps) on 16 vCPUs, summing to 12 min.", "r²SCAN+rVV10 single point with band energies, 3 runs (48 atoms, 18 k-points): from 17 s to 32 s (both of those: bands at 67 k-points) on 16 vCPUs, summing to 73 s.", "Together these used 3.6 vCPU-hours."]}}